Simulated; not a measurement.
{"formula": "YZn2Si2", "space_group": "I4/mmm", "property": "Bader charges", "method": {"name": "r²SCAN, with Bader's analysis of the density", "program": "our DFT code", "known_error": "In our tests on over 100 crystals, our DFT code's and VASP's mean charges of an element differed by 0.01 e in the median, and by about 0.3 e at most, in perchlorates, where our DFT code's match a calculation with all the electrons."}, "notes": ["A Bader charge is not an oxidation state: in a salt it's usually smaller, and in an alloy it also counts how the atoms share the space.", "Our own script averages the atoms' charges, and gives any maximum of the density on a bond between two like atoms of a non-metal or metalloid to those atoms.", "Electrons between the atoms, as in an electride, count as an atom's unless the density has a maximum there."], "structure": {"cell": {"a": 4.012, "c": 10.758}, "sites": [["Y", "2a", 0, 0, 0], ["Zn", "4d", 0, 0.5, 0.25], ["Si", "4e", 0, 0, 0.3904]], "relaxed_in": "r²SCAN", "starting_structure": "a calculated one from the Alexandria database"}, "values": {"mean_charges_e": {"Y": 1.63, "Zn": 0.07, "Si": -0.88}, "mean_basin_volumes_Å3": {"Y": 16.0, "Zn": 14.7, "Si": 20.6}}, "ground_state": {"method": "r²SCAN", "program": "our DFT code", "energy_above_hull_meV_per_atom": 95, "magnetic_order": "none"}, "run_times": {"this_property": ["Our DFT code, r²SCAN single point with Bader charges (5 atoms, 972 k-points): 17 s on 4 vCPUs (Intel Xeon)."]}}